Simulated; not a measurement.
{"formula": "LaNi5", "space_group": "P6/mmm", "property": "the elastic constants, and the bulk, shear and Young's moduli, in a hybrid", "method": {"name": "small strains in a hybrid, starting from the crystal as relaxed in HSEsol", "program": "dft", "run_in": "HSEsol", "in_general": "The crystal is strained slightly along each independent direction, in the hybrid that relaxed it and its own magnetic order. Each cell's atoms are relaxed on a coarse k-mesh, and r²SCAN's change of stress on a fine one corrects for that, except in a magnetic or correlated insulator, or where a strain nearly closes r²SCAN's gap. The moduli are Hill's means at 0 K. The DFT code relaxes the crystal and each strained cell's atoms, and gives the stresses. Our own scripts combine them and fit the constants.", "caveats": ["Those differ slightly, which adds to the error of any difference between the runs, and can by itself fail a check."]}, "caution": "Some of these results are doubtful; see the notes after them.", "structure": {"cell": {"a": 4.847, "c": 4.071}, "sites": [["La", "1a", 0, 0, 0], ["Ni", "2c", "1/3", "2/3", 0], ["Ni", "3g", 0.5, 0, 0.5]], "relaxed_in": "HSEsol", "starting_structure": "a measured one from the Crystallography Open Database"}, "values": {"bulk_modulus_in_GPa": 142, "shear_modulus_in_GPa": 57, "Young's_modulus_in_GPa": 152}, "notes_on_the_results": {"notes": ["The DFT code strained the relaxed crystal in HSEsol. Its largest moment is 0.69 μB. Its stresses are corrected for a coarse k-mesh by runs of r²SCAN. r²SCAN has next to no gap there, so a second coarse mesh checks that correction. HSE06 is poor for d metals. In a magnetic alloy or element, HSEsol has several states of the d orbitals, and one of lower symmetry may lie below this one. In our tests in HSE06 one did in four of eight such metals, by 0.04 to 0.21 eV per atom.", "Elastic constants in GPa (atoms relaxed under strains of about 2%, x along a and y in the plane of a and b): C₁₁ = 223, C₁₂ = 130, C₁₃ = 84.1, C₃₃ = 240, C₄₄ = 59.2.", "A polycrystal, by Hill's mean: bulk modulus 142 GPa, shear modulus 57.5 GPa, Young's modulus 152 GPa, Poisson's ratio 0.32.", "With 252 k-points on the coarse mesh in place of 150, the bulk and shear moduli are 143 and 53.5 GPa, and single strains' stiffnesses move by up to 13%.", "Held at HSEsol's lattice and not its own, and with its atoms relaxed, r²SCAN gives a bulk modulus of 155 GPa and a shear modulus of 62.6 GPa."], "on_the_method": {"caveats": ["The DFT code strained the relaxed crystal in HSEsol. Its largest moment is 0.69 μB. Its stresses are corrected for a coarse k-mesh by runs of r²SCAN.", "With 252 k-points on the coarse mesh in place of 150, the bulk and shear moduli are 143 and 53.5 GPa, and single strains' stiffnesses move by up to 13%.", "r²SCAN has next to no gap there, so a second coarse mesh checks that correction. HSE06 is poor for d metals. In a magnetic alloy or element, HSEsol has several states of the d orbitals, and one of lower symmetry may lie below this one. In our tests in HSE06 one did in four of eight such metals, by 0.04 to 0.21 eV per atom."]}}, "run_times": {"this_calculation": ["r²SCAN relaxation in a fixed cell for the elastic constants, 10 runs (6 atoms, 3,332 k-points, spin-polarised): from 25 s (1 step) to 6.0 min (3 steps) on 16 vCPUs, summing to 23 min.", "HSEsol relaxation in a fixed cell for the elastic constants, 5 runs (6 atoms, 150 k-points, spin-polarised): from 81 s (1 step) to 17 min (3 steps) on 16 vCPUs, summing to 33 min.", "r²SCAN single point for the elastic constants, 17 runs (6 atoms, spin-polarised): from 7 s (150 k-points) to 18 s (252 k-points) on 4 vCPUs (AMD EPYC), summing to 3.2 min.", "r²SCAN single point for the elastic constants (6 atoms, 150 k-points, spin-polarised): 20 s on 4 vCPUs (AMD EPYC).", "r²SCAN single point for the elastic constants, 10 runs (6 atoms, 3,332 k-points, spin-polarised): 18 s to 2.3 min each on 16 vCPUs, summing to 9.4 min.", "HSEsol single point for the elastic constants, 4 runs (6 atoms, 252 k-points, spin-polarised): 2.9 to 11 min each on 16 vCPUs, summing to 26 min.", "Together these used 25 vCPU-hours."]}}